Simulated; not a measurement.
{"formula": "Fr2TlLaI6", "space_group": "Fm-3m", "property": "band gap", "method": {"name": "HSE06, without phonons or spin–orbit coupling, but for the values that name the coupling", "program": "dft", "known_error": "In our tests on ten halides of Tl or Pb, HSE06 without spin–orbit coupling missed the measured gap by 0.3 eV on average, either way."}, "notes": ["The change that spin–orbit coupling makes to the gap is from HSE06 made self-consistent with it.", "In our tests on five halides of Tl or Pb, HSE06's gap with the coupling was 0.4 to 1.0 eV narrower than the measured one.", "The remaining notes are on the crystal's structure and ground state.", "Nearly all the compounds of Fr from which the hull is built are copies of like elements' compounds, so a missing competing phase is likelier than usual."], "structure": {"cell": {"a": 12.838}, "sites": [["Fr", "8c", 0.25, 0.25, 0.25], ["Tl", "4a", 0, 0, 0], ["La", "4b", 0.5, 0.5, 0.5], ["I", "24e", 0.2565, 0, 0]], "relaxed_in": "r²SCAN+rVV10", "starting_structure": "a guess, made by putting other elements into a known structure and scaling its cell"}, "values": {"band_gap_eV": 3.64, "gap_type": "direct", "valence_top_at": "L", "conduction_bottom_at": "L", "least_direct_gap_eV": 3.64, "band_gap_with_spin_orbit_eV": 3.37, "least_direct_gap_with_spin_orbit_eV": 3.37}, "ground_state": {"method": "r²SCAN+rVV10", "program": "dft", "energy_above_hull_meV_per_atom": 64, "band_gap_eV": 3.22, "band_gap_with_spin_orbit_eV": 3.02, "magnetic_order": "none"}, "run_times": {"this_property": ["HSE06 single point with band energies (10 atoms, 2×2×2 k-mesh, bands at 1 k-point): 10 s on 32 vCPUs (Intel Xeon).", "HSE06+SOC single point with band energies (10 atoms, 2×2×2 k-mesh, bands at 1 k-point): 4.1 min on 32 vCPUs (Intel Xeon).", "Together these used 2.3 vCPU-hours."]}}